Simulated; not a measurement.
{"formula": "CrOF", "space_group": "P2_1/c", "property": "orbital make-up of the electronic states", "method": {"name": "r²SCAN+U (U = 1 eV on Cr), with Löwdin's projections of the states", "program": "our DFT code", "known_error": "In our tests on eleven compounds of Cr to Ni, VASP's U, which acts on other orbitals than our DFT code's, gave the d states 1 to 9 points more of the valence edge, in one made the lowest empty state another band's, and moved the d states' centre up by up to 0.4 eV and the anion's p down by up to 0.6 in the five where those were compared, while another choice of orbitals often changes a share by 10 to 60% of itself."}, "notes": ["Our DFT code projects the states on free atoms' orbitals, made orthogonal by Löwdin's method, and our own script averages over energy, so counts and shares are approximate.", "A shell's centre is the mean energy of the middle 80% of its filled states, over all its element's atoms, and its marks are the means around their 10% and 90% points. Its count includes its share of the bonds, so a formally empty shell has one too.", "What a shell has below the lowest energy that is counted, as in the 2s bands of N, O and F, is left out, so its count can be short.", "Energies are from the valence-band top, and states are counted down to −12 eV. A shell may have gaps between its marks, so its centre is a mean and needn't be a level. Weight in a distant band can pull a mark far out, and the centre too.", "The U lowers the filled states of the shell that it acts on and raises the empty ones, so these figures depend on its size.", "The shares of the highest filled and the lowest empty state are means over any states that are degenerate with them. Those within 0.3 eV can differ, since a flatter band nearby can outweigh that state.", "The rest of the states lies in shells that aren't named, such as most elements' outer s, or in no orbital, as between the atoms. Most metals' empty p shells aren't projected on, so their neighbours' counts and shares take in part of that weight.", "The remaining notes are on the crystal's structure and ground state.", "In our tests on oxides, the gap in r²SCAN with a U missed measured ones by 0.5 eV on average, and was about as often too wide as too narrow.", "r²SCAN+U can choose the wrong magnetic order, or give one to a crystal that really has none."], "values": {"filled_shells": {"Cr 3d": {"electrons_per_atom": 4.0, "centre_eV": -2.7, "lower_mark_eV": -6.3, "upper_mark_eV": -0.5}, "O 2p": {"electrons_per_atom": 5.0, "centre_eV": -3.62, "lower_mark_eV": -5.8, "upper_mark_eV": -0.9}, "F 2p": {"electrons_per_atom": 5.6, "centre_eV": -6.09, "lower_mark_eV": -7.4, "upper_mark_eV": -4.2}}, "shares_within_0.3_eV_of_the_valence_band_top_percent": {"Cr 3d": 51, "O 2p": 43, "F 2p": 2, "the rest": 4}, "shares_within_0.3_eV_of_the_conduction_band_bottom_percent": {"Cr 3d": 79, "O 2p": 8, "F 2p": 3, "the rest": 11}, "shares_of_the_highest_filled_state_percent": {"Cr 3d": 50, "O 2p": 42, "F 2p": 2, "the rest": 5}, "shares_of_the_lowest_empty_state_percent": {"Cr 3d": 81, "O 2p": 6, "F 2p": 1, "the rest": 11}}, "structure": {"cell": {"a": 5.02, "b": 4.498, "c": 5.529, "beta": 91.33}, "sites": [["Cr", "4e", 0.2259, 0.0157, 0.3535], ["O", "4e", 0.0826, 0.2238, 0.6172], ["F", "4e", 0.4199, 0.7439, 0.1125]], "relaxed_in": "r²SCAN+U (U = 1 eV on Cr)", "starting_structure": "a calculated one from the Materials Project"}, "ground_state": {"method": "r²SCAN+U", "program": "our DFT code", "energy_above_hull_meV_per_atom": 69, "magnetic_order": "antiferromagnetic"}, "notes_on_the_results": {"notes": ["The remaining notes are on the crystal's structure and ground state.", "Another structure of this formula, one from the Materials Project in space group Pmmn, lies 34 meV per atom below the crystal."]}, "run_times": {"this_property": ["Our DFT code, r²SCAN+U single point with density of states (12 atoms, 150 k-points, 1,430-point k-mesh for the density of states, spin-polarised): 1.9 min on 16 vCPUs (Intel Xeon)."]}}